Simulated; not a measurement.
{"formula": "GaSb", "space_group": "F-43m", "property": "relaxed structure and ground state", "method": {"name": "PBEsol", "program": "dft", "in_general": "The crystal is relaxed with density functional theory in a plane-wave PAW code, using PBEsol, a GGA functional, with spin. DFT starts from a learned potential's guess (PET-MAD or PET-OMat) where that lies near the starting structure, and from the starting structure too where the guess goes far. A few collinear magnetic orders are tried wherever a moment survives, and the relaxation keeps the starting symmetry unless such an order lowers it. All this is at 0 K, for perfectly ordered crystals, without zero-point energy, spin–orbit coupling, a Hubbard U or long-range dispersion forces."}, "structure": {"cell": {"a": 6.111}, "sites": [["Ga", "4a", 0, 0, 0], ["Sb", "4c", 0.25, 0.25, 0.25]], "relaxed_in": "PBEsol", "starting_structure": "a calculated one from the Materials Project", "before_relaxation": {"space_group": "F-43m", "cell": {"a": 6.137}, "sites": [["Ga", "4a", 0, 0, 0], ["Sb", "4c", 0.25, 0.25, 0.25]]}}, "values": {"volume_Å3_per_atom": 28.53, "density_g_per_cm3": 5.57, "formation_energy_eV_per_atom": -0.124, "band_gap_eV": 0.0, "magnetic_order": "none"}, "notes_on_the_results": {"notes": ["Relaxed GaSb: space group F-43m, 2 atoms in the primitive cell, 28.53 Å³ per atom, 5.57 g/cm³", "Neighbours: Ga has 4 Sb at 2.65 Å [tetrahedron]. Sb has 4 Ga at 2.65 Å [tetrahedron].", "Formation energy: −0.124 eV per atom, from α-Ga (space group Cmce) and rhombohedral Sb (space group R-3m).", "Magnetism: no moments survive from a start with parallel spins.", "Band gap (PBEsol): none, or under 0.05 eV, as the valence and conduction bands touch or nearly do. They are at most 0.01 eV apart, and the search goes no further. The density of states at the Fermi level, averaged over about 0.1 eV, is under 0.02 per eV per atom."]}, "run_times": {"this_calculation": ["PBEsol single point, 3 runs (2 atoms): from 1 s (1,024 k-points, light settings) to 4 s (1,024 k-points, spin-polarised, light settings) on 4 vCPUs (Intel Xeon), summing to 8 s.", "PBEsol relaxation, 2 runs (2 atoms): 15 s (15×15×15 k-mesh, 3 steps) and 34 s (12×12×12 k-mesh, 4 steps) on 4 vCPUs (Intel Xeon).", "PBEsol single point with band energies, 3 runs (2 atoms, 9×9×9 k-mesh): from 4 s (bands at 9 k-points) to 7 s (bands at 132 k-points) on 4 vCPUs (Intel Xeon), summing to 17 s.", "Together these used 4.9 vCPU-minutes."]}}